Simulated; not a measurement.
{"property": "adsorption energy", "adsorbate": "C4F8", "adsorbate_name": "octafluorocyclobutane", "adsorbate_formula": "C4F8", "surface": "Ru(0001), with a quarter layer of O in hcp hollows (2×2)", "series": ["Adsorption of the fluorocarbons on Ru(0001), with a quarter layer of O in hcp hollows (2×2), changing the carbon frame", "Adsorption of C4F8 on metals with adsorbed O, changing the metal, with its usual cover of O", "Adsorption of C4F8 on the metals, nitrides and oxides that meet in selective deposition, changing the surface", "Adsorption of C4F8 on Ru(0001), changing how the surface is ended"], "definition": "The energy of the slab with one adsorbate, less those of the relaxed clean slab and the free adsorbate, so that a negative one means binding. It has no zero-point, thermal or spin–orbit term.", "method": "Plane-wave PAW DFT, with a dipole correction and Gaussian smearing of 0.2 eV, extrapolated to none. r²SCAN+rVV10 relaxed the slabs at a cutoff of 570 eV with a shifted 2×2 mesh, and their energies are single points with a shifted 3×3 mesh. rev-vdW-DF2 and vdW-DF2 each relaxed the lowest structure and its references again, with no search of its own (so a looser form may be lower in it) and with the slab scaled to its own lattice, at 510 eV (570 for vdW-DF2). The free adsorbate is in a box, at Γ with 0.01 eV of smearing, relaxed from a conformer that the learned potential OrbMol chose. The DFT code's cutoffs are the middle of a smooth edge, and its single points have its search for lower electronic states. The slab's runs have no spin.", "slab": "The slab was cut from the bulk crystal, with 4 atomic layers. The lowest 2 are held at the bulk's places. Its cell has 64 Ru and 4 O, and one adsorbate on one side, which is 0.99 per nm².", "search": "The learned potential PET-MAD with D3 and another learned potential proposed poses from 240 starts and 48 further moves. DFT took a few steps in 10 trials, and went on to relax 4. The search was for the whole molecule, and didn't look for its reactions, whose products may lie much lower. Starts were put in contact, so a barrier may lie between the gas and a structure here.", "known_errors": "This sort of face wasn't checked against measurements. On others r²SCAN+rVV10 mostly bound small adsorbates too strongly, with mean errors of 23% for atoms, radicals and CO on bare metals, 31% for other molecules there and 41% on bare conducting compounds. Against the RPA on its own structures, on Cu, Ru, Mo and TiN, r²SCAN+rVV10 bound molecules more strongly by 0.42 eV on average (44%, in 38 cases), and atoms and radicals by 0.45 eV (12%, in 17). rev-vdW-DF2 did so by 21% and 13%. In 70 random cases, two searches that were at least as thorough as this one differed by over 0.05 eV in five (by up to 1.2 eV, or about 50%), and in a sixth only one of them found a minimum with the molecule whole. So a lower structure is missed in a few per cent or more. In 25 cases, 1.3 to 2 times the area moved the energy by 0.02 eV on average (1%), and 0.19 at most. On ten metallic faces two more held layers moved CO's and O's energies by 0.06 eV on average (2%), and by 0.13 at most.", "adsorption_energy_eV": {"r²SCAN+rVV10": -0.53, "rev-vdW-DF2": -0.33, "vdW-DF2": -0.36}, "agreement": "The 3 functionals agree on the sign. They span 0.20 eV, or 38% of r²SCAN+rVV10's value.", "log10_of_the_desorption_rate_per_s": {"about": "Only an estimate, which takes the binding energy for the barrier. Its prefactor of 1e16 per second is assumed, and could be off by two or three powers of ten. Each 0.1 eV of error in the energy is about another, and r²SCAN+rVV10 mostly binds too strongly, so the true rate is probably higher, and may lie outside the range. A reaction may come first.", "150 °C": {"r²SCAN+rVV10": 10, "range_over_the_functionals": [10, 12]}, "300 °C": {"r²SCAN+rVV10": 11, "range_over_the_functionals": [11, 13]}}, "in_r²SCAN+rVV10": {"geometry": {"about": "A bond here is a distance within 0.4 Å of the sum of two covalent radii, or 0.3 Å with H, and a partial one within about 0.7 Å.", "binding": "Its F is near enough to the surface's Ru for a long or partial bond.", "bonds_to_the_surface": {"adsorbate F (which had bonds to 1 C) to surface Ru": {"ang": [2.63], "bond_index_ICOBI": [0.04]}}, "height_of_its_lowest_F_over_the_outermost_O_ang": 1.4, "its_most_changed_bonds_free_and_adsorbed_ang": {"C–F": [[1.331, 1.36], [1.34, 1.326], [1.34, 1.33], [1.34, 1.331]]}, "largest_move_in_the_slab_but_for_H_ang": {"O": 0.02}, "shortest_distance_to_its_periodic_images_ang": 7.1}, "parts_of_the_energy_eV": {"straining_the_slab": 0.01, "straining_the_adsorbate": 0.01, "joining_the_two_in_those_shapes": -0.55}, "rVV10's_term_within_the_whole_eV": -0.4, "bader_charges_e": {"net_on_the_adsorbate's_atoms": -0.05, "at_its_closest_bonds_before_and_after": {"adsorbate F (which had bonds to 1 C)": [-0.66, -0.68], "surface Ru": [-0.01, 0.04]}}, "dipole_of_the_free_adsorbate_debye": 0.0, "work_function_clean_and_covered_eV": [5.29, 4.98], "d_band_centre_of_the_clean_site_from_the_fermi_level_eV": {"Ru": -1.64}, "structure": {"about": "In Å, from the slab's nearest atom, with z along the outward normal.", "cell_ang": [[10.788, 0.0, 0.0], [-5.394, 9.343, 0.0], [0.0, 0.0, 28.0]], "adsorbate": ["F -0.31 2.94 4.38", "C -0.79 1.74 4.06", "F -1.84 1.85 3.25", "C -1.03 0.83 5.33", "F -1.06 1.47 6.50", "F -2.11 0.06 5.19", "C 0.30 0.06 5.00", "F 0.21 -1.27 4.99", "F 1.31 0.45 5.78", "C 0.35 0.76 3.60", "F 1.51 1.30 3.26", "F -0.08 -0.09 2.62"], "nearest_atoms_of_the_slab": ["Ru 0.00 0.00 0.00", "O 0.01 3.09 1.22", "Ru -1.43 2.29 0.08", "O -2.68 -1.56 1.22", "Ru 1.44 2.29 0.08", "O 2.70 -1.56 1.22", "Ru 2.71 0.08 0.08", "Ru -1.26 -2.39 0.09", "Ru -2.70 0.08 0.08", "Ru 1.28 -2.39 0.08", "Ru -3.96 2.28 0.09"]}}, "as_the_other_functionals_relaxed_it": {"rev-vdW-DF2": {"lattice_longer_by_percent": 0.5, "binding": "No atom of it is within bonding distance of the surface, and it has no ordinary hydrogen bond.", "distance_from_its_F_to_Ru_ang": 2.89}, "vdW-DF2": {"lattice_longer_by_percent": 3.6, "binding": "No atom of it is within bonding distance of the surface, and it has no ordinary hydrogen bond.", "distance_from_its_F_to_Ru_ang": 3.1}}, "orbital_levels_from_the_vacuum_eV": {"about": "An empty level within 1.2 eV of the vacuum is left out.", "r²SCAN+rVV10": {"free_adsorbate": {"highest_filled": -8.22, "lowest_empty": -1.9}}}, "runs_below": "They are those on the slab with its adsorbate, and any that ran out of memory. The references' had like inputs, and are left out with their warnings. The first steps were stopped after six on purpose, which the DFT code can call a failure.", "run_times": ["relaxations with a learned potential, and not DFT (80 atoms): 22 s on one shared H100.", "search for poses with the learned potential PET-MAD-S 1.6.0 and D3 (80 atoms): 1,144 s on 16 vCPUs (Intel Xeon).", "r²SCAN+rVV10 first steps from several poses in the DFT code, 3 runs (80 atoms): 643 to 774 s each on 8 vCPUs (AMD EPYC, Intel Xeon).", "r²SCAN+rVV10 relaxation, 4 runs (80 atoms): 172 to 1,271 s each on 8 vCPUs (AMD EPYC, Intel Xeon).", "r²SCAN+rVV10 single point (80 atoms): 2,070 s on 8 vCPUs (Intel Xeon).", "rev-vdW-DF2 relaxation (80 atoms): 1,045 s on 8 vCPUs (Intel Xeon).", "rev-vdW-DF2 single point (80 atoms): 113 s on 8 vCPUs (AMD EPYC).", "vdW-DF2 relaxation (80 atoms): 308 s on 8 vCPUs (AMD EPYC).", "vdW-DF2 single point (80 atoms): 139 s on 8 vCPUs (AMD EPYC)."]}